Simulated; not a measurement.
{"formula": "MgSn(SO4)2", "space_group": "C2/m", "property": "Seebeck coefficient against doping and temperature", "of": {"carriers": "holes"}, "method": {"name": "Boltzmann equation at a constant relaxation time, on r²SCAN's bands with spin–orbit coupling", "program": "The DFT code and BoltzTraP2 26.3.1", "known_error": "In our only tests with gaps over 1 eV in r²SCAN, on three oxides and TiCoSb, whose gaps reach 2.2 eV, it fell short of all 14 measured coefficients, typically by a third."}, "notes": ["BoltzTraP2 interpolated the bands from 205 k-points that symmetry leaves distinct, and misses further points near the edges by about 1 meV.", "Each mass is that of one parabolic band with as many holes and the same conductivity or Seebeck coefficient.", "The values without an axis are for grains of all orientations side by side. In so low a symmetry the axes are the conductivity's principal ones, which are found anew at each doping and temperature.", "While one sign of carrier conducts, the coefficient depends on how the relaxation time changes with energy, and not on its length. The second set of values has scattering in proportion to the density of states, which in doped crystals missed measurements by more, nearly always falling short, and sometimes had the wrong sign.", "The highest power factor is sought among the dopings of 10¹⁷ to 10²¹ per cm³ that give the coefficient the carriers' own sign, and leave the Fermi level within 0.5 eV of the gap.", "Doping only moves the Fermi level in the static crystal's bands, which is crude at 10²¹ per cm³. Phonon drag and polarons are left out, and whether the crystal can be so doped or so heated isn't calculated.", "The remaining notes are on the crystal's structure and ground state.", "The gap in r²SCAN is typically 20 to 30% too narrow, by our tests."], "structure": {"cell": {"a": 8.174, "b": 5.226, "c": 7.344, "beta": 92.96}, "sites": [["Mg", "2a", 0, 0, 0], ["Sn", "2c", 0, 0, 0.5], ["S", "4i", 0.3643, 0, 0.223], ["O", "4i", 0.2382, 0, 0.0764], ["O", "4i", 0.2991, 0, 0.4071], ["O", "8j", 0.0307, 0.2678, 0.7925]], "relaxed_in": "r²SCAN", "starting_structure": "a calculated one from the Alexandria database"}, "values": {"net_doping_per_cm3": [1e+18, 1e+19, 1e+20, 1e+21], "seebeck_coefficient_microvolt_per_K": {"300 K": [662, 464, 270, 98], "600 K": [740, 541, 344, 152], "900 K": [775, 577, 378, 182]}, "seebeck_coefficient_with_scattering_by_density_of_states_microvolt_per_K": {"300 K": [603, 405, 216, 71], "600 K": [699, 500, 304, 125], "900 K": [749, 551, 354, 166]}, "seebeck_coefficient_by_axis_microvolt_per_K": {"best conducting": {"300 K": [660, 462, 268, 107], "600 K": [753, 554, 357, 166], "900 K": [788, 590, 392, 194]}, "second": {"300 K": [670, 472, 278, 93], "600 K": [729, 530, 332, 137], "900 K": [758, 559, 361, 161]}, "third": {"300 K": [631, 433, 238, 72], "600 K": [720, 522, 326, 149], "900 K": [786, 588, 391, 208]}}, "conductivity_over_relaxation_time_1e18_per_ohm_m_s": {"300 K": [0.013, 0.13, 1.2, 11], "600 K": [0.01, 0.1, 1.0, 9.2], "900 K": [0.0088, 0.087, 0.87, 8.0]}, "conductivity_over_relaxation_time_by_axis_1e18_per_ohm_m_s": {"best conducting": {"300 K": [0.018, 0.18, 1.8, 15], "600 K": [0.015, 0.15, 1.5, 14], "900 K": [0.013, 0.13, 1.3, 13]}, "second": {"300 K": [0.016, 0.16, 1.6, 15], "600 K": [0.014, 0.14, 1.4, 12], "900 K": [0.011, 0.11, 1.1, 9.7]}, "third": {"300 K": [0.0034, 0.034, 0.32, 2.0], "600 K": [0.0023, 0.022, 0.22, 1.8], "900 K": [0.0019, 0.019, 0.18, 1.7]}}, "fermi_level_below_the_valence_band_top_eV": {"300 K": [-0.14, -0.08, -0.01, 0.08], "600 K": [-0.33, -0.21, -0.09, 0.06], "900 K": [-0.54, -0.36, -0.18, 0.02]}, "conductivity_mass_in_electron_masses": {"300 K": [2.2, 2.2, 2.3, 2.6], "600 K": [2.7, 2.7, 2.8, 3.0], "900 K": [3.2, 3.2, 3.2, 3.5]}, "seebeck_mass_in_electron_masses": {"300 K": [3.7, 3.7, 3.7, 3.5], "600 K": [3.4, 3.4, 3.3, 3.1], "900 K": [3.0, 2.9, 2.9, 2.7]}, "highest_power_factor_over_relaxation_time_1e10_W_per_m_K2_s": {"300 K": 12, "600 K": 22, "900 K": 26}, "doping_at_that_power_factor_per_cm3": {"300 K": 4e+20, "600 K": 7e+20, "900 K": 1e+21}, "seebeck_coefficient_at_that_power_factor_microvolt_per_K": {"300 K": 156, "600 K": 177, "900 K": 185}, "gap_of_these_bands_eV": 4.48}, "ground_state": {"method": "r²SCAN", "program": "dft", "energy_above_hull_meV_per_atom": 51, "magnetic_order": "none"}, "notes_on_the_results": {"notes": ["The bands have a gap of 4.48 eV, against a gap of 4.55 eV without spin–orbit coupling.", "Within 0.3 eV of their top, the valence bands have maxima at a point near k = (0, 0.43, 0.5) (2 valleys). Here k is in the reciprocal axes of the conventional cell. Valleys with a barrier of under 15 meV between them count as one."]}, "run_times": {"this_property": ["r²SCAN+SOC single point with band energies, 2 runs (12 atoms, 63 k-points): 14 s (bands at 78 k-points) and 38 s (bands at 167 k-points) on 16 vCPUs (Intel Xeon).", "BoltzTraP2, band interpolation and Boltzmann transport (12 atoms, 10 bands, 205 irreducible k-points): 7 s on 4 vCPUs (AMD EPYC).", "BoltzTraP2, band interpolation and search for valleys (12 atoms, 10 bands, 205 irreducible k-points): 2 s on 4 vCPUs (AMD EPYC).", "Together these used 14 vCPU-minutes."]}}